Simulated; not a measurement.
{"formula": "PbNiAtO6", "space_group": "P312", "property": "band gap", "method": {"name": "HSE06, without phonons or spin–orbit coupling", "program": "dft", "known_error": "In our tests on 44 magnetic insulators of 3d metals, HSE06 missed the measured gap, mostly an edge of absorption, by 0.7 eV on average, and was usually too wide."}, "notes": ["Whether the gap is direct is judged in the zone of the magnetic cell, which is twice as large as the crystal's primitive cell and folds its bands.", "Spin–orbit coupling, which is left out, may narrow or close this gap.", "In our tests on 186 insulators with lead, it took 0.3 eV off the gap in the median, and up to 1.4.", "HSE06 can hold up moments and open a false gap in a compound that is really a metal, as many with one d electron or a mixed valence are.", "HSE06 with spin–orbit coupling isn't set up here for magnets.", "The remaining notes are on the crystal's structure and ground state.", "Nearly all the compounds of At from which the hull is built are copies of like elements' compounds, so a missing competing phase is likelier than usual.", "Spin–orbit coupling, left out unless a result names it, is strong in At. In our r²SCAN tests it raised four astatides' formation energies by 0.2 eV per At atom, lowered KAtF₄'s by as much, and narrowed the astatides' gaps by up to 0.9 eV.", "r²SCAN+U can choose the wrong magnetic order, or give one to a crystal that really has none."], "caution": "The crystal's structure or ground state is in some doubt; see the notes after the results.", "structure": {"cell": {"a": 5.303, "c": 4.705}, "sites": [["Pb", "1a", 0, 0, 0], ["Ni", "1d", "1/3", "2/3", 0.5], ["At", "1f", "2/3", "1/3", 0.5], ["O", "6l", 0.3456, -0.0047, 0.7386]], "relaxed_in": "r²SCAN+U (U = 2.4 eV on Ni)", "starting_structure": "a guess, made by putting other elements into another crystal's structure, with its cell estimated from like compounds, by learned potentials and a fit to DFT's volumes"}, "values": {"band_gap_eV": 0.12, "gap_type": "indirect", "least_direct_gap_eV": 0.82, "band_gap_with_spin_orbit_eV": null, "sizes_of_the_largest_moments_within_atomic_spheres_μB": {"Ni": 1.72, "O": 0.14}}, "ground_state": {"method": "r²SCAN+U", "program": "dft", "energy_above_hull_meV_per_atom": 93, "band_gap_eV": 0.0, "band_gap_with_spin_orbit_eV": 0.0, "magnetic_order": "antiferromagnetic"}, "notes_on_the_results": {"notes": ["The remaining notes are on the crystal's structure and ground state.", "The crystal comes out as a metal with its U, which suits insulators: a U favours moments, and an order of charges or orbitals that would open a gap can be missed."]}, "run_times": {"this_property": ["HSE06 single point with band energies, 3 runs (18 atoms, 75 k-points, spin-polarised): from 2.7 min (bands at 7 k-points) to 8.0 min (bands at 3 k-points) on 16 vCPUs, summing to 15 min.", "PBEsol+U single point, 2 runs (18 atoms, 12 k-points, spin-polarised): 4 to 5 s each on 4 vCPUs (AMD EPYC).", "PBEsol+U search for the lowest filling of the orbitals (18 atoms, 12 k-points, spin-polarised, light settings): 3 s on 4 vCPUs (AMD EPYC).", "Together these used 3.9 vCPU-hours."]}}